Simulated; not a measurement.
{"formula": "Cs4SnSiSe6", "space_group": "Cm", "property": "spin–orbit splittings at the band edges", "method": {"name": "r²SCAN with spin–orbit coupling", "program": "dft", "known_error": "In our tests on 11 semiconductors with no atom heavier than tellurium, r²SCAN's split-off energies were typically 5% under the measured ones (in Carrier and Wei, arXiv:cond-mat/0403409), while its gaps are usually too narrow, and its spin splittings have had only one test against measurement (Sakano et al., arXiv:1205.3005)."}, "notes": ["The bands, and so the gap, were made self-consistent with spin–orbit coupling, with no atom moved.", "The remaining notes are on the crystal's structure and ground state.", "The gap in r²SCAN+rVV10 is typically 20 to 30% too narrow, by our tests."], "structure": {"cell": {"a": 14.231, "b": 7.406, "c": 10.339, "beta": 123.69}, "sites": [["Cs", "2a", 0, 0, 0], ["Cs", "2a", 0.1706, 0, 0.7276], ["Cs", "2a", 0.3831, 0, 0.54], ["Cs", "2a", 0.7785, 0, 0.1823], ["Sn", "2a", 0.6964, 0, 0.5479], ["Si", "2a", 0.4622, 0, 0.1805], ["Se", "2a", 0.29, 0, 0.1349], ["Se", "2a", 0.4728, 0, 0.974], ["Se", "2a", 0.6881, 0, 0.7797], ["Se", "2a", 0.885, 0, 0.5901], ["Se", "4b", 0.0663, 0.2552, 0.3476]], "relaxed_in": "r²SCAN+rVV10", "starting_structure": "a calculated one from the Open Quantum Materials Database"}, "values": {"r²SCAN_gap_without_the_coupling_eV": 2.21, "r²SCAN_gap_with_the_coupling_eV": 2.2, "valence_top_at": "Γ", "conduction_bottom_at": "Γ", "valence_spin_splitting_meV": 0, "valence_spin_splitting_coefficient_α_eV_Å": 0.1, "conduction_spin_splitting_meV": 0, "conduction_spin_splitting_coefficient_α_eV_Å": "under 0.05"}, "ground_state": {"method": "r²SCAN+rVV10", "program": "dft", "energy_above_hull_meV_per_atom": 4, "magnetic_order": "none"}, "notes_on_the_results": {"notes": ["Without the coupling, neither edge is a threefold level that lies clear of the other bands, so no split-off energy is given.", "Spins at the valence edge: the band's two branches lie within 1 meV of each other. Near Γ they part by 2αk, with a linear coefficient α of 0.10 eV Å along [0 1 0] and next to nothing across it. The spins keep mostly to one axis, along [3 0 −1]. Their component along it makes up 98% of their squared length, with each direction of k weighted by its splitting squared. Rashba's pattern makes up 64% of the spins' squared length, with the same weights.", "Spins at the conduction edge: the band's two branches lie within 1 meV of each other. Near Γ they have no splitting that is linear in k, or one with a coefficient under 0.05 eV Å. The fit gives about 0.022, which is too small to be resolved here.", "The remaining notes are on the crystal's structure and ground state.", "The crystal's relaxation began in space group P1 with 12 atoms in the primitive cell, and ended within 0.03 Å of the higher symmetry of space group Cm."]}, "run_times": {"this_property": ["r²SCAN single point (12 atoms, 3×3×3 k-mesh): 27 s on 4 vCPUs (Intel Xeon).", "r²SCAN single point (12 atoms, 100 k-points): 27 s on 16 vCPUs (Intel Xeon).", "r²SCAN single point with band energies (12 atoms, 3×3×3 k-mesh, bands at 92 k-points): 13 s on 16 vCPUs (AMD EPYC).", "r²SCAN single point with band energies (12 atoms, 3×3×3 k-mesh, bands at 7 k-points): 34 s on 4 vCPUs (Intel Xeon).", "r²SCAN+SOC single point with band energies (12 atoms, 3×3×3 k-mesh, with a search for the band edges over many further k-points): 69 s on 16 vCPUs (AMD EPYC).", "Together these used 33 vCPU-minutes."]}}